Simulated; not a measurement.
{"material": "amorphous Al₈₃Hf₁₇ oxynitride with 28% N", "nominal_atomic_percent": {"Al": 34.72, "Hf": 7.11, "N": 16.29, "O": 41.88}, "how_its_cells_were_made": "The learned potential PET-MAD-S 1.6 cooled 6 melts of about 98 atoms (starting temperature 3600 to 4000 K) at 80 to 89 K/ps, with its pressure corrected to DFT's, to 45% of their starting temperature, and then to 300 K in a few ps. VASP, in r²SCAN+rVV10 without spin, then relaxed each glass's atoms and volume at 0 K. Springs kept the hot anions from pairing. So fast a quench leaves more disorder than a real glass has, and the composition may really crystallise or unmix.", "cell": "Number 6 of 6. One cell's values scatter about the glass's.", "atoms_in_the_cell": {"Al": 34, "Hf": 7, "N": 16, "O": 41}, "structure": {"method": "A learned potential's quench, last relaxed in r²SCAN+rVV10 by our DFT code.", "cubic_cell_side_angstrom": 10.273, "positions_angstrom": {"Al": [[3.23, 3.0, 8.41], [5.24, 6.02, 2.52], [5.37, 10.18, 9.12], [3.01, 3.59, 5.57], [3.09, 6.89, 0.39], [3.04, 0.38, 7.68], [9.25, 0.35, 3.45], [7.64, 2.98, 3.65], [7.88, 8.89, 8.72], [1.68, 8.38, 6.16], [2.14, 1.57, 2.73], [8.63, 8.54, 1.38], [0.47, 1.54, 8.8], [6.31, 6.6, 5.44], [0.25, 4.36, 8.91], [4.87, 1.72, 4.37], [3.81, 9.06, 2.62], [6.2, 9.61, 4.77], [3.3, 6.66, 4.63], [5.64, 8.38, 0.66], [2.81, 5.98, 7.76], [5.89, 4.16, 6.45], [6.74, 6.62, 8.5], [9.02, 8.36, 4.46], [2.99, 3.82, 1.14], [0.48, 6.09, 1.01], [3.12, 0.61, 0.29], [8.08, 5.52, 3.8], [4.65, 7.8, 7.28], [6.45, 0.7, 2.06], [1.14, 8.14, 2.59], [8.01, 5.34, 0.86], [8.48, 3.97, 6.16], [5.54, 4.32, 0.29]], "Hf": [[9.91, 6.5, 6.98], [7.74, 1.15, 6.39], [7.49, 2.17, 9.36], [0.71, 8.83, 9.51], [1.08, 1.44, 5.68], [9.72, 2.98, 1.38], [0.69, 4.56, 3.81]], "N": [[4.41, 7.43, 1.63], [1.29, 3.23, 2.23], [1.45, 7.77, 0.75], [5.15, 10.14, 3.32], [1.76, 0.25, 9.24], [8.91, 4.14, 2.88], [8.14, 9.94, 4.83], [5.71, 5.99, 7.11], [7.06, 4.62, 5.06], [6.21, 8.34, 9.2], [8.37, 7.33, 7.87], [3.04, 7.19, 6.35], [9.36, 1.9, 9.88], [9.73, 8.95, 2.8], [9.75, 4.7, 0.25], [7.13, 2.97, 7.37]], "O": [[7.32, 0.26, 8.19], [6.31, 0.97, 0.22], [2.21, 5.36, 0.69], [2.4, 10.12, 2.03], [3.26, 4.37, 7.23], [1.46, 3.04, 8.96], [3.05, 1.89, 4.24], [4.33, 9.49, 7.77], [8.3, 1.43, 2.43], [8.68, 2.47, 5.1], [1.18, 3.39, 5.46], [0.18, 7.84, 5.36], [7.78, 7.15, 4.47], [4.74, 3.24, 5.46], [4.38, 9.66, 0.33], [9.56, 5.3, 5.2], [7.14, 3.53, 0.55], [0.58, 1.02, 3.78], [2.12, 10.02, 6.2], [6.97, 5.78, 2.33], [4.58, 4.57, 1.78], [5.78, 8.3, 5.87], [4.98, 6.42, 4.2], [2.65, 5.04, 4.41], [0.8, 8.17, 7.7], [3.27, 2.04, 1.3], [2.62, 8.07, 3.68], [9.09, 9.23, 10.02], [6.99, 9.11, 1.62], [3.62, 6.95, 8.98], [4.06, 1.36, 8.94], [4.08, 3.85, 9.74], [6.57, 5.7, 9.99], [0.67, 6.33, 2.82], [5.89, 0.88, 5.67], [6.11, 2.26, 3.16], [1.12, 5.77, 8.28], [8.96, 6.88, 1.02], [2.72, 1.98, 6.93], [9.38, 4.52, 7.58], [10.01, 1.19, 7.16]]}}, "density": {"method": "The volume that VASP's r²SCAN+rVV10 gave after the learned potential's quench.", "known_error": "It was 4% from the measured density (root mean square) in 45 oxide glasses and dense films.", "g_per_cm3": 4.67}, "thermal_conductivity": {"method": "Calculated by the harmonic theory of Allen and Feldman, in r²SCAN+rVV10 without spin, by our plane-wave PAW DFT code. That relaxed the cell's atoms again at its volume, to 0.003 eV/Å, and found its force constants by perturbation theory, at 500 eV and Γ. They were interpolated to 4×4×4 wavevectors, with the long-ranged forces of the Born charges. A mode's diffusivity sums its couplings to the others by the heat flux, and we gave that sum's delta function a Gaussian's standard deviation of 1.5 meV, which is four spacings of the lower half of the modes. The modes have Bose–Einstein statistics, and the structure is frozen at every temperature. Anharmonicity, the long free paths of sound waves, any electrons' heat and a film's interfaces are left out.", "known_error": "It usually reads low, and it failed its check on films. For about 55 bulk oxide glasses at room temperature, it gave a median 0.8 of the measured value, and 0.65 to 1.1 for eight in ten. About a quarter of those were measured as diffusivities, which we multiplied by our own heat capacities. For 19 oxide and nitride films the median was 0.8 too, but that range was 0.5 to 1.6, and it predicted the changes between one laboratory's films no better than assuming none. In–Zn and In–Ga–Zn oxides read 0.45 to 0.75, and no oxide of Hf or Zr could be checked. Other temperatures are nearly unchecked, and the cold values can be much lower still, as Si₃N₄'s was at 100 K.", "at_300_k_w_per_m_k": 1.15, "along_x_y_and_z_at_300_k_w_per_m_k": [1.14, 1.2, 1.12], "by_temperature_w_per_m_k": {"100 K": 0.415, "150 K": 0.672, "200 K": 0.879, "250 K": 1.04, "300 K": 1.15, "400 K": 1.31, "500 K": 1.39, "600 K": 1.45}}, "dielectric_response": {"method": "Perturbation theory in r²SCAN+rVV10 by our DFT code, on a shifted 2×2×2 mesh, with the ions' part from the harmonic modes at Γ. One soft mode can dominate that part in a cell.", "known_error": "These weren't themselves checked against measurements. In 356 oxide cells both constants were a median 2% above those of a method in VASP, whose static constant erred by about 25% against measured oxides. That one was 1.6 to 1.8 times too high for five of nine films with much La or Zr, and only 0.4 to 0.6 of the four highest measured constants, those of Nb₂O₅, SrTa₂O₆, LaLuO₃ and a bismuth borate.", "electronic_dielectric_constant": 3.65, "static_dielectric_constant": 15.2, "mean_born_charges_e": {"Al": 2.81, "Hf": 4.21, "N": -2.46, "O": -2.09}}, "run_times": ["r²SCAN+rVV10 relaxation, perturbation theory with a field and Allen–Feldman sums in our DFT code (98 atoms): 419 s on 16 vCPUs (AMD EPYC)."]}